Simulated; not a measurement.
{"material": "amorphous SiO₂/largely crystalline HfO₂ with an oxide layer of 50% Lu and 50% V", "family": "dipole layers between amorphous silica and largely crystalline hafnia", "design": {"dopant": "V", "codopant": "Lu", "share": 50}, "added_cations_1e14_per_cm2": {"Lu": 3.63, "V": 3.63}, "method": "Learned potentials made this structure. NEP89 quenched the two films, and PET-MAD relaxed them, and then, with every mass set to 25 u, melted the middle of the stack at 5000 K, held it at 3200 K for 4.5 ps, cooled it to 1400 K in 9 ps and then to 100 K, and relaxed it. r²SCAN at 500 eV (PAW, Γ point, dipole correction) then relaxed it for up to 12 steps, towards 0.12 eV/Å. Atoms tagged 0 stayed where the potentials put them, and those tagged 2 moved as one body. The undoped stacks' and crystalline oxides' values were calculated beforehand in the DFT code, with the same PAW files. A threshold shift is the vacuum step of a blank, which is the same stack with a layer of HfO₂, less this stack's.", "check_against_measurements": "This method missed its check: for six elements, differences between mean shifts were 0.32 V off, where 0.25 was allowed and predicting no change gives 0.44. That supports a large change's direction, and not its size. The other quantities are unchecked. No measured shift was compared for Lu. No measured shift was compared for V.", "limits": "There is no silicon channel, gate metal or fixed charge, and the layer was put at the interface by hand. The potentials have no explicit long-range electrostatics. PET-MAD's energies favour large dipoles more than r²SCAN's do, so it probably exaggerates differences between layers. The slab's free faces can set its gap. The melt's height is fixed by an assumed volume for each oxide, which the added thickness mostly repeats.", "note": "This is one small glass. Its step scatters from glass to glass by 0.6 to 1.2 V, depending on the layer, so only the mean of many is a prediction. A state's shares are as the DFT code divides it among the atoms, and another division would give other shares.", "zero_of_the_shifts": "The blank only adds HfO₂ to HfO₂, which should shift nothing, yet its vacuum step lies 0.26 ± 0.05 V from that of the stack with no layer, for an unknown cause. So the zero of these shifts is unsure by about that much, and those from the blank were mostly more negative than the measured ones. This layer's mean shift is negative from the blank and positive from the stack with no layer, so the calculation doesn't show which way it moves a threshold.", "threshold_shift_of_all_cells_V": {"mean": -0.132, "standard_error": 0.076, "cells": 128, "mean_from_the_stack_with_no_layer": 0.132}, "r2SCAN": {"vacuum_step_hafnia_less_silica_eV": -1.301, "slab_gap_eV": 2.295, "highest_filled_state_shares": {"O": 0.95, "Si": 0.0, "Hf": 0.04, "V": 0.0, "Lu": 0.0}, "lowest_empty_state_shares": {"O": 0.29, "Si": 0.02, "Hf": 0.01, "V": 0.68, "Lu": 0.0}, "threshold_shift_V": -0.068, "largest_force_left_eV_per_angstrom": 0.069, "dopants": {"Lu": {"effective_coordination_number": 5.29, "oxygen_bond_angstrom": 2.218, "share_of_its_oxygens_on_Si": 0.23, "share_of_its_oxygens_on_Hf": 0.64}, "V": {"effective_coordination_number": 3.92, "oxygen_bond_angstrom": 1.712, "share_of_its_oxygens_on_Si": 0.29, "share_of_its_oxygens_on_Hf": 0.47}}, "Si_O_Si_bridges": 43, "oxygens_on_one_Si": 10, "O_O_bonds": 0}, "structure_from_the_learned_potentials": {"cell_angstrom": [10.5, 10.5, 29.0], "elements": "O O Si O O O O Si Si O O Si O O O Si O O Si Si Si O O Si O O O Si O O Si Si O O O O O Si Si O O O Si Si O O Si O O Si O O O O O O O O O Si O Si Si O O O O Si Si O O Si Hf O O O Hf Hf O O O Hf O Hf O Hf Hf O O Hf Hf O O O O Hf O O O O Hf Hf O Hf Hf O O O O O O O O O Hf Hf Hf Hf O O O O O Hf O O Hf O O O O Hf O O O Hf Hf O O O Hf O O O V O V Lu O O O Lu O O O V O O O O O O V O O Lu O Lu", "tags": "100010111010110001101101111100110011101101010001000101011110010100001000112212121111212222222122211212122112112211121222122111111112122211221221111111111111111111111111", "positions_angstrom": [[9.316, 3.394, 9.66], [0.514, 7.755, 7.812], [7.578, 5.099, 5.85], [5.448, 2.96, 7.204], [8.605, 1.325, 11.033], [6.96, 9.418, 5.633], [5.258, 6.321, 14.883], [9.467, 4.882, 10.393], [3.342, 0.11, 9.281], [1.35, 4.02, 5.266], [0.554, 10.036, 15.675], [0.034, 3.964, 6.25], [0.571, 1.574, 10.441], [2.111, 8.63, 13.821], [3.249, 5.728, 5.496], [6.077, 6.374, 8.104], [7.47, 6.648, 5.276], [9.696, 6.101, 9.345], [9.588, 1.778, 9.817], [3.808, 7.034, 6.26], [6.598, 5.394, 11.072], [6.306, 3.832, 11.253], [5.039, 7.69, 5.431], [5.095, 2.865, 10.823], [0.636, 9.81, 11.921], [7.062, 9.852, 10.554], [4.095, 2.519, 11.99], [5.644, 7.034, 13.518], [6.71, 7.757, 7.537], [0.316, 5.029, 7.442], [6.083, 0.122, 9.484], [1.379, 0.709, 11.552], [4.504, 6.445, 7.634], [2.979, 3.756, 7.337], [6.486, 0.897, 12.749], [2.743, 0.314, 10.775], [0.305, 4.86, 11.322], [4.164, 3.02, 8.161], [1.65, 5.801, 11.077], [5.859, 1.564, 10.182], [4.05, 3.232, 5.013], [1.82, 5.979, 9.444], [5.555, 2.891, 5.598], [7.625, 0.284, 11.761], [9.461, 0.794, 8.444], [3.743, 1.508, 8.57], [9.966, 0.881, 6.915], [4.718, 9.77, 9.444], [0.534, 10.145, 6.602], [2.902, 4.169, 5.746], [2.411, 9.718, 8.341], [6.206, 6.13, 9.682], [6.595, 4.036, 5.086], [5.726, 6.146, 12.199], [0.008, 2.388, 6.638], [1.467, 1.489, 12.989], [10.08, 7.897, 13.316], [1.404, 7.34, 11.563], [4.678, 8.326, 13.331], [0.559, 6.25, 8.453], [9.084, 4.483, 5.684], [3.629, 9.13, 14.282], [1.488, 8.949, 7.256], [4.43, 3.717, 9.576], [8.576, 0.774, 6.104], [6.12, 1.372, 5.423], [6.996, 5.216, 7.386], [7.029, 0.372, 6.359], [0.983, 8.414, 12.641], [2.605, 8.134, 6.37], [6.599, 0.377, 7.983], [6.583, 7.89, 5.913], [9.319, 7.365, 19.758], [8.168, 9.058, 20.327], [6.558, 5.549, 23.979], [1.639, 0.301, 22.173], [4.624, 3.537, 19.958], [2.75, 9.048, 22.454], [8.59, 8.777, 15.499], [9.416, 3.8, 21.974], [3.148, 2.03, 20.295], [1.78, 5.14, 18.525], [0.123, 8.539, 17.888], [9.509, 3.838, 19.796], [4.116, 2.051, 23.943], [9.366, 10.148, 16.902], [0.163, 0.298, 23.56], [4.169, 0.302, 21.979], [9.364, 2.051, 23.934], [2.753, 2.051, 22.463], [8.0, 5.548, 22.451], [9.363, 5.554, 23.93], [6.559, 9.044, 23.979], [9.52, 0.599, 18.605], [1.307, 2.049, 23.987], [5.414, 0.295, 23.564], [4.166, 3.798, 21.979], [3.025, 9.058, 20.341], [8.263, 3.962, 18.24], [6.885, 3.796, 22.172], [4.185, 7.263, 19.701], [5.413, 7.296, 23.557], [5.51, 5.369, 19.886], [5.414, 3.797, 23.564], [8.002, 2.048, 22.456], [8.221, 5.577, 20.296], [0.895, 3.254, 19.134], [1.636, 3.799, 22.173], [8.106, 7.183, 18.196], [1.482, 0.179, 18.947], [9.413, 7.298, 21.968], [6.886, 0.297, 22.169], [8.359, 2.21, 20.368], [2.966, 5.56, 20.208], [0.622, 1.444, 14.968], [0.161, 3.799, 23.562], [4.413, 0.276, 19.902], [2.75, 5.551, 22.457], [1.306, 5.551, 23.981], [9.418, 0.303, 21.972], [2.647, 5.885, 16.809], [4.164, 7.296, 21.973], [6.558, 2.045, 23.983], [2.288, 1.914, 18.252], [5.759, 1.824, 19.812], [3.475, 3.696, 18.249], [7.863, 0.388, 19.567], [6.151, 9.952, 15.171], [7.226, 7.544, 13.566], [6.08, 4.44, 17.024], [0.127, 5.776, 19.484], [0.161, 7.298, 23.554], [3.923, 0.521, 18.005], [1.633, 7.299, 22.162], [4.116, 9.047, 23.929], [8.0, 9.048, 22.449], [4.363, 5.074, 16.142], [1.802, 1.934, 16.379], [6.884, 7.298, 22.162], [1.308, 9.046, 23.979], [6.938, 5.638, 18.466], [9.365, 9.049, 23.924], [4.114, 5.551, 23.934], [0.357, 4.537, 17.019], [8.569, 8.526, 13.866], [3.63, 8.728, 15.856], [10.448, 4.819, 15.425], [5.452, 9.179, 17.242], [8.21, 5.399, 11.271], [3.894, 0.241, 14.107], [9.265, 1.471, 15.838], [1.612, 7.867, 16.277], [5.241, 7.026, 17.944], [5.416, 9.113, 19.465], [7.305, 10.32, 17.674], [1.406, 9.032, 19.231], [2.791, 5.16, 11.944], [6.057, 2.082, 15.223], [3.723, 3.842, 14.882], [8.748, 4.566, 15.294], [0.367, 8.706, 20.44], [2.425, 7.614, 18.501], [5.638, 0.759, 14.302], [0.488, 6.403, 15.157], [0.688, 3.55, 14.438], [7.712, 3.092, 16.325], [8.484, 9.96, 12.897], [2.683, 3.492, 13.155]]}, "structure_after_r2SCAN": {"cell_angstrom": [10.5, 10.5, 29.0], "elements": "O O Si O O O O Si Si O O Si O O O Si O O Si Si Si O O Si O O O Si O O Si Si O O O O O Si Si O O O Si Si O O Si O O Si O O O O O O O O O Si O Si Si O O O O Si Si O O Si Hf O O O Hf Hf O O O Hf O Hf O Hf Hf O O Hf Hf O O O O Hf O O O O Hf Hf O Hf Hf O O O O O O O O O Hf Hf Hf Hf O O O O O Hf O O Hf O O O O Hf O O O Hf Hf O O O Hf O O O V O V Lu O O O Lu O O O V O O O O O O V O O Lu O Lu", "tags": "100010111010110001101101111100110011101101010001000101011110010100001000112212121111212222222122211212122112112211121222122111111112122211221221111111111111111111111111", "positions_angstrom": [[9.406, 3.431, 9.645], [0.514, 7.755, 7.812], [7.578, 5.099, 5.85], [5.448, 2.96, 7.204], [8.731, 1.366, 11.004], [6.96, 9.418, 5.633], [5.458, 6.496, 14.833], [9.533, 4.903, 10.409], [3.394, 0.089, 9.25], [1.35, 4.02, 5.266], [0.713, 10.081, 15.488], [0.034, 3.964, 6.25], [0.685, 1.595, 10.315], [2.261, 8.736, 13.665], [3.249, 5.728, 5.496], [6.077, 6.374, 8.104], [7.47, 6.648, 5.276], [9.719, 6.128, 9.361], [9.674, 1.815, 9.768], [3.808, 7.034, 6.26], [6.671, 5.389, 11.049], [6.41, 3.82, 11.174], [5.039, 7.69, 5.431], [5.185, 2.858, 10.787], [0.703, 9.836, 11.785], [7.155, 9.865, 10.535], [4.25, 2.494, 12.0], [5.782, 7.118, 13.412], [6.71, 7.757, 7.537], [0.316, 5.029, 7.442], [6.13, 0.101, 9.484], [1.462, 0.733, 11.448], [4.504, 6.445, 7.634], [2.979, 3.756, 7.337], [6.642, 0.995, 12.66], [2.851, 0.307, 10.759], [0.383, 4.918, 11.319], [4.164, 3.02, 8.161], [1.746, 5.814, 11.015], [5.916, 1.553, 10.142], [4.05, 3.232, 5.013], [1.855, 5.964, 9.382], [5.555, 2.891, 5.598], [7.759, 0.314, 11.704], [9.461, 0.794, 8.444], [3.743, 1.508, 8.57], [9.966, 0.881, 6.915], [4.767, 9.744, 9.418], [0.534, 10.145, 6.602], [2.902, 4.169, 5.746], [2.411, 9.718, 8.341], [6.249, 6.139, 9.677], [6.595, 4.036, 5.086], [5.784, 6.105, 12.187], [0.008, 2.388, 6.638], [1.561, 1.526, 12.864], [10.217, 7.932, 13.2], [1.567, 7.366, 11.48], [4.818, 8.401, 13.161], [0.559, 6.25, 8.453], [9.084, 4.483, 5.684], [3.785, 9.228, 14.106], [1.488, 8.949, 7.256], [4.453, 3.704, 9.576], [8.576, 0.774, 6.104], [6.12, 1.372, 5.423], [6.996, 5.216, 7.386], [7.029, 0.372, 6.359], [1.111, 8.463, 12.519], [2.605, 8.134, 6.37], [6.599, 0.377, 7.983], [6.583, 7.89, 5.913], [9.677, 7.492, 19.531], [8.508, 9.15, 20.113], [6.938, 5.657, 23.76], [2.019, 0.409, 21.954], [4.968, 3.655, 19.73], [3.13, 9.156, 22.236], [8.734, 8.767, 15.398], [9.796, 3.907, 21.755], [3.495, 2.145, 20.065], [2.081, 5.21, 18.355], [0.408, 8.6, 17.745], [9.828, 3.942, 19.583], [4.495, 2.159, 23.724], [9.554, 10.198, 16.733], [0.543, 0.405, 23.341], [4.549, 0.409, 21.76], [9.744, 2.158, 23.715], [3.133, 2.158, 22.245], [8.38, 5.656, 22.232], [9.742, 5.661, 23.711], [6.939, 9.152, 23.76], [9.799, 0.621, 18.423], [1.686, 2.157, 23.768], [5.794, 0.403, 23.345], [4.546, 3.906, 21.761], [3.36, 9.192, 20.131], [8.568, 4.058, 18.04], [7.265, 3.904, 21.953], [4.514, 7.378, 19.5], [5.793, 7.404, 23.338], [5.864, 5.468, 19.692], [5.794, 3.905, 23.346], [8.381, 2.156, 22.238], [8.565, 5.691, 20.072], [1.217, 3.334, 18.917], [2.016, 3.907, 21.955], [8.452, 7.289, 17.976], [1.808, 0.3, 18.738], [9.793, 7.405, 21.749], [7.266, 0.405, 21.951], [8.708, 2.309, 20.147], [3.321, 5.645, 19.986], [0.78, 1.486, 14.823], [0.541, 3.906, 23.344], [4.73, 0.383, 19.689], [3.13, 5.658, 22.238], [1.685, 5.659, 23.762], [9.797, 0.41, 21.753], [2.877, 5.996, 16.655], [4.544, 7.404, 21.754], [6.938, 2.153, 23.764], [2.621, 2.01, 18.018], [6.093, 1.931, 19.581], [3.805, 3.8, 18.001], [8.138, 0.487, 19.382], [6.323, 10.045, 14.994], [7.362, 7.624, 13.361], [6.362, 4.54, 16.872], [0.468, 5.874, 19.315], [0.541, 7.406, 23.336], [4.262, 0.599, 17.772], [2.012, 7.407, 21.944], [4.496, 9.154, 23.71], [8.38, 9.155, 22.23], [4.607, 5.173, 16.048], [2.035, 1.956, 16.185], [7.264, 7.406, 21.943], [1.687, 9.153, 23.76], [7.28, 5.753, 18.267], [9.745, 9.157, 23.706], [4.494, 5.659, 23.716], [0.601, 4.656, 16.857], [8.713, 8.559, 13.759], [3.818, 8.83, 15.679], [10.676, 4.917, 15.266], [5.67, 9.309, 17.038], [8.276, 5.404, 11.29], [4.05, 0.337, 13.961], [9.446, 1.531, 15.693], [1.842, 7.941, 16.106], [5.537, 7.136, 17.758], [5.751, 9.232, 19.28], [7.547, 10.433, 17.489], [1.729, 9.146, 19.032], [2.91, 5.143, 11.826], [6.223, 2.171, 15.131], [3.98, 3.983, 14.752], [8.97, 4.703, 15.15], [0.72, 8.822, 20.266], [2.758, 7.762, 18.32], [5.78, 0.88, 14.182], [0.764, 6.473, 14.946], [0.886, 3.6, 14.329], [7.939, 3.187, 16.154], [8.632, 10.027, 12.854], [2.843, 3.528, 13.103]]}, "run_times": ["melt and quench of 2 cells with the learned potential PET-MAD, 64 runs (168 atoms): 2,407 to 5,410 s each on 4 vCPUs (AMD EPYC, Intel Xeon).", "r²SCAN relaxation, 128 runs (168 atoms): 108 to 1,601 s each on 16 vCPUs (AMD EPYC, Intel Xeon).", "HSE06 single point, 4 runs (168 atoms): 664 to 1,218 s each on 16 vCPUs (AMD EPYC, Intel Xeon)."]}